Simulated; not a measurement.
{"material": "amorphous Ca₀.₉Si₀.₁O₁.₁ on GaN", "family": "amorphous insulators on GaN and silicon carbide", "design": {"channel": "GaN", "host": "Ca", "guest": "Si", "share": 0.1, "nitrogen": 0}, "what": "one periodic stack of amorphous Ca₀.₉Si₀.₁O₁.₁ and GaN(0001), with two interfaces", "formula": "Ca50Ga120H18N120O71Si6", "method": "Quenched from the melt with the learned potential PET-MAD, and partly relaxed in r²SCAN with the channel's inner planes held. The barriers use this stack's line-up, HSE06 edges for the channel, and dielectric-dependent PBE0 edges for the vibrating glass. The channel is two mirrored halves, whose backs are capped with hydrogen and face each other across a gap.", "check_against_measurements": {"summary": "Barriers for holes were compared with 18 photoemission values from three groups, mostly of simple oxides on GaN. A change of insulator within one group's values was 0.63 eV off, against 1.03 eV for predicting no change, but among the metal oxides alone it was hardly better than predicting no change. Barriers for electrons failed the same check (1.6 eV off, no better than no change), and oxynitrides, the interface's own dipole and the other properties are unchecked.", "properties": {"barrier for holes": {"bar": "missed, with an error in a change of 0.63 eV, where 0.5 was allowed and predicting no change gives 1.03", "least_change_taken_as_resolved": "0.65 eV"}}, "failed": {"barrier for electrons": "an error in a change of 1.63 eV, against a bar of 0.50 and 1.60 for predicting no change"}}, "known_limit": "Against 12 measured cases on GaN and SiC, ten of this method's conduction edges were within about 0.8 eV, as often high as low. MgO's was about 3 eV too low, and that of an oxide of Al and Ti 1.5 eV too high. So a change in the barrier for electrons between insulators was no better than predicting none.", "caveats": ["By our own rule, a cell is partly crystallised if its cations' strongest Bragg peak is over half a perfect crystal's. Glassy ones have 0.15 to 0.4 of it, and some lie between.", "The hybrid's gaps of these glasses can miss those of real films by about 2 eV either way. Silica's is 9.9 eV against a measured 8.9 (Afanas'ev and Stesmans, 2000), and MgO's barriers on GaN are 2.3 eV for holes and 0.1 for electrons, against a measured 1.2 and 2.8 (Supardan and colleagues, 2019)."], "quench_ps": 13.8, "partly_crystallised": false, "strongest_bragg_peak_of_the_cations": 0.294, "barriers_ev": {"electrons": 1.214, "holes": 0.902}, "r2scan_gap_at_one_k_point_ev": 2.046, "largest_force_left_ev_angstrom": 0.135, "structure_from_learned_potential": {"lattice_angstrom": [[9.567, 5.524, 0.0], [-9.567, 5.524, 0.0], [0.0, 0.0, 50.51]], "sites_fractional": [["Ga", 0.0024, 0.5013, 0.5578], ["Ga", 0.1591, 0.8288, 0.5487], ["Ga", 0.0051, 0.0036, 0.557], ["Ga", 0.1677, 0.3391, 0.5479], ["Ga", 0.34, 0.6696, 0.558], ["Ga", 0.3364, 0.1705, 0.5494], ["Ga", 0.49, 0.4825, 0.5584], ["Ga", 0.6636, 0.8281, 0.5571], ["Ga", 0.4982, 0.006, 0.5583], ["Ga", 0.6804, 0.3364, 0.5579], ["Ga", 0.8435, 0.6727, 0.5563], ["Ga", 0.8244, 0.1506, 0.5565], ["N", 0.1704, 0.6665, 0.5434], ["N", 0.3287, 0.9987, 0.5425], ["N", 0.1699, 0.1717, 0.5418], ["N", 0.3373, 0.5029, 0.5421], ["N", 0.5006, 0.8389, 0.544], ["N", 0.5086, 0.3305, 0.5427], ["N", 0.6625, 0.6555, 0.5452], ["N", 0.835, 0.9913, 0.5427], ["N", 0.6661, 0.1656, 0.5431], ["N", 0.8403, 0.5042, 0.543], ["N", 0.0018, 0.8414, 0.5402], ["N", 0.9946, 0.3284, 0.5434], ["Ga", 0.1672, 0.6642, 0.504], ["Ga", 0.3349, 0.9996, 0.5029], ["Ga", 0.1652, 0.1651, 0.5025], ["Ga", 0.3368, 0.503, 0.5034], ["Ga", 0.5008, 0.8348, 0.5053], ["Ga", 0.5041, 0.3359, 0.5038], ["Ga", 0.6664, 0.6654, 0.5056], ["Ga", 0.8329, 0.9983, 0.5046], ["Ga", 0.6663, 0.1667, 0.5049], ["Ga", 0.8339, 0.5006, 0.5048], ["Ga", 0.9982, 0.834, 0.5026], ["Ga", 0.9961, 0.3323, 0.5039], ["N", 0.0, 0.5, 0.4914], ["N", 0.1667, 0.8333, 0.4914], ["N", 0.0, 0.0, 0.4914], ["N", 0.1667, 0.3333, 0.4914], ["N", 0.3333, 0.6667, 0.4914], ["N", 0.3333, 0.1667, 0.4914], ["N", 0.5, 0.5, 0.4914], ["N", 0.6667, 0.8333, 0.4914], ["N", 0.5, 0.0, 0.4914], ["N", 0.6667, 0.3333, 0.4914], ["N", 0.8333, 0.6667, 0.4914], ["N", 0.8333, 0.1667, 0.4914], ["Ga", 0.0, 0.5, 0.4526], ["Ga", 0.1667, 0.8333, 0.4526], ["Ga", 0.0, 0.0, 0.4526], ["Ga", 0.1667, 0.3333, 0.4526], ["Ga", 0.3333, 0.6667, 0.4526], ["Ga", 0.3333, 0.1667, 0.4526], ["Ga", 0.5, 0.5, 0.4526], ["Ga", 0.6667, 0.8333, 0.4526], ["Ga", 0.5, 0.0, 0.4526], ["Ga", 0.6667, 0.3333, 0.4526], ["Ga", 0.8333, 0.6667, 0.4526], ["Ga", 0.8333, 0.1667, 0.4526], ["N", 0.1667, 0.6667, 0.44], ["N", 0.3333, 1.0, 0.44], ["N", 0.1667, 0.1667, 0.44], ["N", 0.3333, 0.5, 0.44], ["N", 0.5, 0.8333, 0.44], ["N", 0.5, 0.3333, 0.44], ["N", 0.6667, 0.6667, 0.44], ["N", 0.8333, 1.0, 0.44], ["N", 0.6667, 0.1667, 0.44], ["N", 0.8333, 0.5, 0.44], ["N", 0.0, 0.8333, 0.44], ["N", 1.0, 0.3333, 0.44], ["Ga", 0.1667, 0.6667, 0.4012], ["Ga", 0.3333, 1.0, 0.4012], ["Ga", 0.1667, 0.1667, 0.4012], ["Ga", 0.3333, 0.5, 0.4012], ["Ga", 0.5, 0.8333, 0.4012], ["Ga", 0.5, 0.3333, 0.4012], ["Ga", 0.6667, 0.6667, 0.4012], ["Ga", 0.8333, 1.0, 0.4012], ["Ga", 0.6667, 0.1667, 0.4012], ["Ga", 0.8333, 0.5, 0.4012], ["Ga", 0.0, 0.8333, 0.4012], ["Ga", 1.0, 0.3333, 0.4012], ["N", 0.0, 0.5, 0.3886], ["N", 0.1667, 0.8333, 0.3886], ["N", 0.0, 0.0, 0.3886], ["N", 0.1667, 0.3333, 0.3886], ["N", 0.3333, 0.6667, 0.3886], ["N", 0.3333, 0.1667, 0.3886], ["N", 0.5, 0.5, 0.3886], ["N", 0.6667, 0.8333, 0.3886], ["N", 0.5, 0.0, 0.3886], ["N", 0.6667, 0.3333, 0.3886], ["N", 0.8333, 0.6667, 0.3886], ["N", 0.8333, 0.1667, 0.3886], ["Ga", 0.0, 0.5, 0.3498], ["Ga", 0.1667, 0.8333, 0.3498], ["Ga", 0.0, 0.0, 0.3498], ["Ga", 0.1667, 0.3333, 0.3498], ["Ga", 0.3333, 0.6667, 0.3498], ["Ga", 0.3333, 0.1667, 0.3498], ["Ga", 0.5, 0.5, 0.3498], ["Ga", 0.6667, 0.8333, 0.3498], ["Ga", 0.5, 0.0, 0.3498], ["Ga", 0.6667, 0.3333, 0.3498], ["Ga", 0.8333, 0.6667, 0.3498], ["Ga", 0.8333, 0.1667, 0.3498], ["N", 0.1667, 0.6667, 0.3371], ["N", 0.3333, 1.0, 0.3371], ["N", 0.1667, 0.1667, 0.3371], ["N", 0.3333, 0.5, 0.3371], ["N", 0.5, 0.8333, 0.3371], ["N", 0.5, 0.3333, 0.3371], ["N", 0.6667, 0.6667, 0.3371], ["N", 0.8333, 1.0, 0.3371], ["N", 0.6667, 0.1667, 0.3371], ["N", 0.8333, 0.5, 0.3371], ["N", 0.0, 0.8333, 0.3371], ["N", 1.0, 0.3333, 0.3371], ["H", 0.3333, 1.0, 0.3169], ["H", 0.1667, 0.1667, 0.3169], ["H", 0.3333, 0.5, 0.3169], ["H", 0.5, 0.8333, 0.3169], ["H", 0.6667, 0.6667, 0.3169], ["H", 0.6667, 0.1667, 0.3169], ["H", 0.8333, 0.5, 0.3169], ["H", 0.0, 0.8333, 0.3169], ["H", 1.0, 0.3333, 0.3169], ["Ga", 0.0037, 0.5021, 0.9975], ["Ga", 0.1854, 0.8439, 0.9984], ["Ga", 0.0027, 0.9951, 0.9977], ["Ga", 0.1676, 0.3298, 0.0069], ["Ga", 0.3302, 0.6573, 0.999], ["Ga", 0.3333, 0.1758, 0.001], ["Ga", 0.5025, 0.4981, 0.0088], ["Ga", 0.6607, 0.8251, 0.997], ["Ga", 0.5127, 0.01, 0.9983], ["Ga", 0.6689, 0.339, 0.9995], ["Ga", 0.8476, 0.6711, 0.9983], ["Ga", 0.8398, 0.1628, 0.9984], ["N", 0.1687, 0.6664, 0.0118], ["N", 0.3458, 0.013, 0.0123], ["N", 0.1618, 0.1617, 0.0142], ["N", 0.3347, 0.4964, 0.0148], ["N", 0.4974, 0.8314, 0.011], ["N", 0.5044, 0.3336, 0.015], ["N", 0.6723, 0.6658, 0.0121], ["N", 0.8312, 0.9916, 0.0112], ["N", 0.6783, 0.1747, 0.0122], ["N", 0.8387, 0.5015, 0.0121], ["N", 0.0116, 0.8358, 0.0121], ["N", 0.0033, 0.3358, 0.0123], ["Ga", 0.1661, 0.6667, 0.0505], ["Ga", 0.3351, 0.0007, 0.0508], ["Ga", 0.1654, 0.1637, 0.0525], ["Ga", 0.3328, 0.5012, 0.0536], ["Ga", 0.5001, 0.8338, 0.0502], ["Ga", 0.5009, 0.3309, 0.0531], ["Ga", 0.671, 0.6702, 0.0517], ["Ga", 0.8333, 0.9989, 0.0501], ["Ga", 0.668, 0.1674, 0.0507], ["Ga", 0.8343, 0.5004, 0.0507], ["Ga", 0.0023, 0.834, 0.0506], ["Ga", 0.9977, 0.3339, 0.0516], ["N", 0.0, 0.5, 0.0641], ["N", 0.1667, 0.8333, 0.0641], ["N", 0.0, 0.0, 0.0641], ["N", 0.1667, 0.3333, 0.0641], ["N", 0.3333, 0.6667, 0.0641], ["N", 0.3333, 0.1667, 0.0641], ["N", 0.5, 0.5, 0.0641], ["N", 0.6667, 0.8333, 0.0641], ["N", 0.5, 0.0, 0.0641], ["N", 0.6667, 0.3333, 0.0641], ["N", 0.8333, 0.6667, 0.0641], ["N", 0.8333, 0.1667, 0.0641], ["Ga", 0.0, 0.5, 0.1028], ["Ga", 0.1667, 0.8333, 0.1028], ["Ga", 0.0, 0.0, 0.1028], ["Ga", 0.1667, 0.3333, 0.1028], ["Ga", 0.3333, 0.6667, 0.1028], ["Ga", 0.3333, 0.1667, 0.1028], ["Ga", 0.5, 0.5, 0.1028], ["Ga", 0.6667, 0.8333, 0.1028], ["Ga", 0.5, 0.0, 0.1028], ["Ga", 0.6667, 0.3333, 0.1028], ["Ga", 0.8333, 0.6667, 0.1028], ["Ga", 0.8333, 0.1667, 0.1028], ["N", 0.1667, 0.6667, 0.1155], ["N", 0.3333, 1.0, 0.1155], ["N", 0.1667, 0.1667, 0.1155], ["N", 0.3333, 0.5, 0.1155], ["N", 0.5, 0.8333, 0.1155], ["N", 0.5, 0.3333, 0.1155], ["N", 0.6667, 0.6667, 0.1155], ["N", 0.8333, 1.0, 0.1155], ["N", 0.6667, 0.1667, 0.1155], ["N", 0.8333, 0.5, 0.1155], ["N", 0.0, 0.8333, 0.1155], ["N", 1.0, 0.3333, 0.1155], ["Ga", 0.1667, 0.6667, 0.1543], ["Ga", 0.3333, 1.0, 0.1543], ["Ga", 0.1667, 0.1667, 0.1543], ["Ga", 0.3333, 0.5, 0.1543], ["Ga", 0.5, 0.8333, 0.1543], ["Ga", 0.5, 0.3333, 0.1543], ["Ga", 0.6667, 0.6667, 0.1543], ["Ga", 0.8333, 1.0, 0.1543], ["Ga", 0.6667, 0.1667, 0.1543], ["Ga", 0.8333, 0.5, 0.1543], ["Ga", 0.0, 0.8333, 0.1543], ["Ga", 1.0, 0.3333, 0.1543], ["N", 0.0, 0.5, 0.1669], ["N", 0.1667, 0.8333, 0.1669], ["N", 0.0, 0.0, 0.1669], ["N", 0.1667, 0.3333, 0.1669], ["N", 0.3333, 0.6667, 0.1669], ["N", 0.3333, 0.1667, 0.1669], ["N", 0.5, 0.5, 0.1669], ["N", 0.6667, 0.8333, 0.1669], ["N", 0.5, 0.0, 0.1669], ["N", 0.6667, 0.3333, 0.1669], ["N", 0.8333, 0.6667, 0.1669], ["N", 0.8333, 0.1667, 0.1669], ["Ga", 0.0, 0.5, 0.2057], ["Ga", 0.1667, 0.8333, 0.2057], ["Ga", 0.0, 0.0, 0.2057], ["Ga", 0.1667, 0.3333, 0.2057], ["Ga", 0.3333, 0.6667, 0.2057], ["Ga", 0.3333, 0.1667, 0.2057], ["Ga", 0.5, 0.5, 0.2057], ["Ga", 0.6667, 0.8333, 0.2057], ["Ga", 0.5, 0.0, 0.2057], ["Ga", 0.6667, 0.3333, 0.2057], ["Ga", 0.8333, 0.6667, 0.2057], ["Ga", 0.8333, 0.1667, 0.2057], ["N", 0.1667, 0.6667, 0.2183], ["N", 0.3333, 1.0, 0.2183], ["N", 0.1667, 0.1667, 0.2183], ["N", 0.3333, 0.5, 0.2183], ["N", 0.5, 0.8333, 0.2183], ["N", 0.5, 0.3333, 0.2183], ["N", 0.6667, 0.6667, 0.2183], ["N", 0.8333, 1.0, 0.2183], ["N", 0.6667, 0.1667, 0.2183], ["N", 0.8333, 0.5, 0.2183], ["N", 0.0, 0.8333, 0.2183], ["N", 1.0, 0.3333, 0.2183], ["H", 0.3333, 1.0, 0.2385], ["H", 0.1667, 0.1667, 0.2385], ["H", 0.3333, 0.5, 0.2385], ["H", 0.5, 0.8333, 0.2385], ["H", 0.6667, 0.6667, 0.2385], ["H", 0.6667, 0.1667, 0.2385], ["H", 0.8333, 0.5, 0.2385], ["H", 0.0, 0.8333, 0.2385], ["H", 1.0, 0.3333, 0.2385], ["O", 0.5093, 0.7372, 0.7009], ["O", 0.7312, 0.2161, 0.6948], ["O", 0.6466, 0.3529, 0.9633], ["Ca", 0.873, 0.5631, 0.6174], ["O", 0.647, 0.8112, 0.8524], ["O", 0.046, 0.6414, 0.8242], ["Ca", 0.331, 0.1616, 0.7649], ["Ca", 0.1478, 0.5416, 0.8532], ["O", 0.6482, 0.806, 0.5926], ["Ca", 0.3316, 0.1048, 0.6771], ["Ca", 0.3114, 0.2752, 0.8296], ["O", 0.0799, 0.271, 0.6972], ["Ca", 0.0345, 0.1247, 0.8758], ["O", 0.8289, 0.2047, 0.7428], ["Si", 0.4409, 0.6751, 0.6716], ["O", 0.7973, 0.1066, 0.591], ["Ca", 0.5605, 0.2231, 0.7207], ["O", 0.6322, 0.5416, 0.9054], ["O", 0.8772, 0.9548, 0.6958], ["O", 0.5531, 0.0379, 0.9626], ["Ca", 0.8487, 0.573, 0.7218], ["O", 0.2316, 0.4367, 0.8283], ["O", 0.9487, 0.0603, 0.7599], ["Ca", 0.6622, 0.5229, 0.6682], ["O", 0.2864, 0.1312, 0.6349], ["O", 0.0751, 0.3285, 0.6365], ["O", 0.8452, 0.958, 0.8989], ["Si", 0.3208, 0.7458, 0.8907], ["O", 0.3356, 0.2399, 0.9677], ["Ca", 0.1094, 0.7339, 0.6792], ["O", 0.2386, 0.8612, 0.9635], ["Ca", 0.3041, 0.7023, 0.721], ["Si", 0.8088, 0.0769, 0.7614], ["O", 0.0185, 0.4981, 0.5931], ["O", 0.3228, 0.1933, 0.7185], ["Ca", 0.1992, 0.2466, 0.6138], ["Ca", 0.1128, 0.8796, 0.828], ["Ca", 0.5093, 0.6066, 0.617], ["O", 0.4615, 0.8805, 0.9028], ["O", 0.4628, 0.0275, 0.593], ["Si", 0.8946, 0.5359, 0.8374], ["Ca", 0.7719, 0.2296, 0.837], ["O", 0.3465, 0.6201, 0.8794], ["Ca", 0.1617, 0.4749, 0.9354], ["Ca", 0.8267, 0.9675, 0.9434], ["O", 0.4135, 0.3898, 0.5908], ["O", 0.1961, 0.0742, 0.853], ["O", 0.8421, 0.4044, 0.6546], ["Ca", 0.7555, 0.7372, 0.8797], ["O", 0.6666, 0.9335, 0.7528], ["Ca", 0.1418, 0.9209, 0.6174], ["O", 0.5123, 0.7786, 0.6466], ["Ca", 0.06, 0.3814, 0.7352], ["O", 0.5652, 0.2439, 0.6597], ["Ca", 0.877, 0.2946, 0.6137], ["Ca", 0.9907, 0.8768, 0.7698], ["O", 0.5532, 0.2034, 0.7652], ["Ca", 0.7871, 0.3288, 0.7753], ["Ca", 0.4524, 0.9597, 0.7639], ["Ca", 0.0822, 0.1038, 0.7189], ["Ca", 0.4665, 0.6088, 0.8392], ["O", 0.7343, 0.1324, 0.6468], ["Ca", 0.5004, 0.2349, 0.6144], ["O", 0.9022, 0.1313, 0.8431], ["Ca", 0.1084, 0.6593, 0.7796], ["O", 0.6214, 0.4505, 0.7115], ["Ca", 0.6644, 0.9782, 0.8791], ["O", 0.9333, 0.7338, 0.5882], ["Ca", 0.4286, 0.8185, 0.947], ["Ca", 0.0524, 0.7098, 0.9427], ["Ca", 0.6424, 0.5669, 0.9485], ["Ca", 0.7988, 0.3014, 0.9471], ["Ca", 0.4514, 0.1532, 0.9468], ["O", 0.045, 0.4254, 0.7785], ["O", 0.8884, 0.6382, 0.7642], ["O", 0.0561, 0.5685, 0.7128], ["Ca", 0.039, 0.247, 0.8034], ["O", 0.6362, 0.7878, 0.9612], ["Si", 0.9459, 0.8765, 0.6793], ["O", 0.4837, 0.4244, 0.8547], ["O", 0.8731, 0.173, 0.9627], ["Ca", 0.2933, 0.4943, 0.7831], ["O", 0.2737, 0.6366, 0.6732], ["Ca", 0.1814, 0.156, 0.9358], ["O", 0.8788, 0.7088, 0.6842], ["O", 0.7074, 0.6145, 0.6285], ["Ca", 0.3705, 0.0487, 0.8772], ["O", 0.3687, 0.1879, 0.9091], ["O", 0.109, 0.9402, 0.6901], ["O", 0.5456, 0.6243, 0.7941], ["O", 0.9102, 0.436, 0.8593], ["O", 0.7074, 0.3535, 0.5935], ["O", 0.8189, 0.6149, 0.8507], ["O", 0.3489, 0.6454, 0.5928], ["O", 0.2394, 0.261, 0.7879], ["Ca", 0.0607, 0.4328, 0.6754], ["Ca", 0.7775, 0.9301, 0.8188], ["Ca", 0.9409, 0.1289, 0.6625], ["O", 0.2059, 0.676, 0.915], ["Ca", 0.3932, 0.4188, 0.708], ["O", 0.0198, 0.0001, 0.9621], ["O", 0.9957, 0.4921, 0.9603], ["O", 0.2592, 0.7996, 0.8668], ["O", 0.1578, 0.304, 0.9086], ["O", 0.6081, 0.1603, 0.8671], ["Ca", 0.1942, 0.5976, 0.6227], ["Ca", 0.5309, 0.6988, 0.7534], ["Ca", 0.6499, 0.3986, 0.8734], ["O", 0.7832, 0.4264, 0.8153], ["Si", 0.7154, 0.2489, 0.6644], ["O", 0.8554, 0.6754, 0.9623], ["O", 0.3138, 0.5042, 0.7377], ["O", 0.3185, 0.6015, 0.9648], ["O", 0.9088, 0.8409, 0.8091], ["O", 0.4489, 0.5317, 0.6658], ["Ca", 0.5965, 0.9547, 0.6154], ["O", 0.7883, 0.1181, 0.7922], ["O", 0.3381, 0.7267, 0.7666], ["Ca", 0.8354, 0.8348, 0.6121], ["O", 0.0579, 0.0368, 0.5916], ["Ca", 0.3897, 0.4106, 0.8948], ["Ca", 0.6498, 0.9796, 0.7068], ["Ca", 0.7416, 0.6121, 0.8015], ["O", 0.0996, 0.7233, 0.637], ["O", 0.9584, 0.9329, 0.6489], ["O", 0.4423, 0.9642, 0.7185], ["O", 0.2069, 0.9274, 0.7813]]}, "structure_after_r2scan": {"lattice_angstrom": [[9.567, 5.524, 0.0], [-9.567, 5.524, 0.0], [0.0, 0.0, 50.51]], "sites_fractional": [["Ga", 0.9974, 0.4976, 0.5575], ["Ga", 0.1576, 0.8273, 0.5475], ["Ga", 0.0034, 0.0001, 0.5573], ["Ga", 0.1671, 0.3374, 0.5502], ["Ga", 0.3376, 0.6709, 0.559], ["Ga", 0.334, 0.1703, 0.5505], ["Ga", 0.4891, 0.4834, 0.5586], ["Ga", 0.6625, 0.8271, 0.5577], ["Ga", 0.4905, 0.0041, 0.5575], ["Ga", 0.6734, 0.3359, 0.5574], ["Ga", 0.8399, 0.6713, 0.5559], ["Ga", 0.8193, 0.1471, 0.5568], ["N", 0.1673, 0.6638, 0.5435], ["N", 0.3252, 0.999, 0.5414], ["N", 0.167, 0.1698, 0.5423], ["N", 0.3343, 0.504, 0.543], ["N", 0.4991, 0.8386, 0.5443], ["N", 0.504, 0.3303, 0.5424], ["N", 0.6607, 0.6559, 0.5448], ["N", 0.8335, 0.99, 0.5431], ["N", 0.6615, 0.1643, 0.5432], ["N", 0.8366, 0.5023, 0.5428], ["N", 0.9993, 0.8391, 0.5401], ["N", 0.9928, 0.3252, 0.544], ["Ga", 0.1671, 0.6634, 0.5041], ["Ga", 0.3347, 0.0005, 0.5027], ["Ga", 0.1651, 0.1655, 0.5032], ["Ga", 0.3358, 0.5026, 0.5042], ["Ga", 0.5007, 0.8347, 0.5055], ["Ga", 0.5031, 0.3353, 0.5039], ["Ga", 0.6658, 0.6653, 0.5057], ["Ga", 0.8328, 0.998, 0.5049], ["Ga", 0.6658, 0.1667, 0.505], ["Ga", 0.8335, 0.5004, 0.5047], ["Ga", 0.9975, 0.834, 0.5026], ["Ga", 0.9967, 0.3317, 0.5045], ["N", 0.0, 0.5, 0.4914], ["N", 0.1667, 0.8333, 0.4914], ["N", 0.0, 0.0, 0.4914], ["N", 0.1667, 0.3333, 0.4914], ["N", 0.3333, 0.6667, 0.4914], ["N", 0.3333, 0.1667, 0.4914], ["N", 0.5, 0.5, 0.4914], ["N", 0.6667, 0.8333, 0.4914], ["N", 0.5, 0.0, 0.4914], ["N", 0.6667, 0.3333, 0.4914], ["N", 0.8333, 0.6667, 0.4914], ["N", 0.8333, 0.1667, 0.4914], ["Ga", 0.0, 0.5, 0.4526], ["Ga", 0.1667, 0.8333, 0.4526], ["Ga", 0.0, 0.0, 0.4526], ["Ga", 0.1667, 0.3333, 0.4526], ["Ga", 0.3333, 0.6667, 0.4526], ["Ga", 0.3333, 0.1667, 0.4526], ["Ga", 0.5, 0.5, 0.4526], ["Ga", 0.6667, 0.8333, 0.4526], ["Ga", 0.5, 0.0, 0.4526], ["Ga", 0.6667, 0.3333, 0.4526], ["Ga", 0.8333, 0.6667, 0.4526], ["Ga", 0.8333, 0.1667, 0.4526], ["N", 0.1667, 0.6667, 0.44], ["N", 0.3333, 1.0, 0.44], ["N", 0.1667, 0.1667, 0.44], ["N", 0.3333, 0.5, 0.44], ["N", 0.5, 0.8333, 0.44], ["N", 0.5, 0.3333, 0.44], ["N", 0.6667, 0.6667, 0.44], ["N", 0.8333, 1.0, 0.44], ["N", 0.6667, 0.1667, 0.44], ["N", 0.8333, 0.5, 0.44], ["N", 0.0, 0.8333, 0.44], ["N", 1.0, 0.3333, 0.44], ["Ga", 0.1667, 0.6667, 0.4012], ["Ga", 0.3333, 1.0, 0.4012], ["Ga", 0.1667, 0.1667, 0.4012], ["Ga", 0.3333, 0.5, 0.4012], ["Ga", 0.5, 0.8333, 0.4012], ["Ga", 0.5, 0.3333, 0.4012], ["Ga", 0.6667, 0.6667, 0.4012], ["Ga", 0.8333, 1.0, 0.4012], ["Ga", 0.6667, 0.1667, 0.4012], ["Ga", 0.8333, 0.5, 0.4012], ["Ga", 0.0, 0.8333, 0.4012], ["Ga", 1.0, 0.3333, 0.4012], ["N", 0.0, 0.5, 0.3886], ["N", 0.1667, 0.8333, 0.3886], ["N", 0.0, 0.0, 0.3886], ["N", 0.1667, 0.3333, 0.3886], ["N", 0.3333, 0.6667, 0.3886], ["N", 0.3333, 0.1667, 0.3886], ["N", 0.5, 0.5, 0.3886], ["N", 0.6667, 0.8333, 0.3886], ["N", 0.5, 0.0, 0.3886], ["N", 0.6667, 0.3333, 0.3886], ["N", 0.8333, 0.6667, 0.3886], ["N", 0.8333, 0.1667, 0.3886], ["Ga", 0.0, 0.5, 0.3498], ["Ga", 0.1667, 0.8333, 0.3498], ["Ga", 0.0, 0.0, 0.3498], ["Ga", 0.1667, 0.3333, 0.3498], ["Ga", 0.3333, 0.6667, 0.3498], ["Ga", 0.3333, 0.1667, 0.3498], ["Ga", 0.5, 0.5, 0.3498], ["Ga", 0.6667, 0.8333, 0.3498], ["Ga", 0.5, 0.0, 0.3498], ["Ga", 0.6667, 0.3333, 0.3498], ["Ga", 0.8333, 0.6667, 0.3498], ["Ga", 0.8333, 0.1667, 0.3498], ["N", 0.1667, 0.6667, 0.3371], ["N", 0.3333, 1.0, 0.3371], ["N", 0.1667, 0.1667, 0.3371], ["N", 0.3333, 0.5, 0.3371], ["N", 0.5, 0.8333, 0.3371], ["N", 0.5, 0.3333, 0.3371], ["N", 0.6667, 0.6667, 0.3371], ["N", 0.8333, 1.0, 0.3371], ["N", 0.6667, 0.1667, 0.3371], ["N", 0.8333, 0.5, 0.3371], ["N", 0.0, 0.8333, 0.3371], ["N", 1.0, 0.3333, 0.3371], ["H", 0.3333, 1.0, 0.3169], ["H", 0.1667, 0.1667, 0.3169], ["H", 0.3333, 0.5, 0.3169], ["H", 0.5, 0.8333, 0.3169], ["H", 0.6667, 0.6667, 0.3169], ["H", 0.6667, 0.1667, 0.3169], ["H", 0.8333, 0.5, 0.3169], ["H", 0.0, 0.8333, 0.3169], ["H", 1.0, 0.3333, 0.3169], ["Ga", 0.0025, 0.5048, 0.9977], ["Ga", 0.1817, 0.8429, 0.9992], ["Ga", 0.0003, 0.9962, 0.9973], ["Ga", 0.1665, 0.331, 0.0064], ["Ga", 0.329, 0.6587, 0.999], ["Ga", 0.3309, 0.1749, 0.0006], ["Ga", 0.4998, 0.4975, 0.0086], ["Ga", 0.6587, 0.828, 0.9974], ["Ga", 0.5087, 0.0129, 0.9984], ["Ga", 0.6672, 0.3402, 0.9992], ["Ga", 0.843, 0.6714, 0.9982], ["Ga", 0.8366, 0.1659, 0.9986], ["N", 0.1679, 0.6667, 0.0123], ["N", 0.3422, 0.0129, 0.0127], ["N", 0.1602, 0.1626, 0.0139], ["N", 0.3333, 0.4978, 0.0147], ["N", 0.4954, 0.8337, 0.0112], ["N", 0.5021, 0.3333, 0.0147], ["N", 0.6691, 0.6666, 0.0121], ["N", 0.8303, 0.9946, 0.0111], ["N", 0.6755, 0.1761, 0.0124], ["N", 0.8368, 0.5029, 0.0121], ["N", 0.0082, 0.8363, 0.012], ["N", 0.0023, 0.3375, 0.0122], ["Ga", 0.166, 0.6666, 0.0506], ["Ga", 0.3348, 0.001, 0.0509], ["Ga", 0.1652, 0.1638, 0.0522], ["Ga", 0.3326, 0.5013, 0.0534], ["Ga", 0.4996, 0.8342, 0.0501], ["Ga", 0.5007, 0.3308, 0.0528], ["Ga", 0.6705, 0.6701, 0.0516], ["Ga", 0.8332, 0.9993, 0.05], ["Ga", 0.6676, 0.1677, 0.0507], ["Ga", 0.834, 0.5006, 0.0506], ["Ga", 0.0018, 0.8341, 0.0504], ["Ga", 0.9977, 0.3341, 0.0514], ["N", 0.0, 0.5, 0.0641], ["N", 0.1667, 0.8333, 0.0641], ["N", 0.0, 0.0, 0.0641], ["N", 0.1667, 0.3333, 0.0641], ["N", 0.3333, 0.6667, 0.0641], ["N", 0.3333, 0.1667, 0.0641], ["N", 0.5, 0.5, 0.0641], ["N", 0.6667, 0.8333, 0.0641], ["N", 0.5, 0.0, 0.0641], ["N", 0.6667, 0.3333, 0.0641], ["N", 0.8333, 0.6667, 0.0641], ["N", 0.8333, 0.1667, 0.0641], ["Ga", 0.0, 0.5, 0.1028], ["Ga", 0.1667, 0.8333, 0.1028], ["Ga", 0.0, 0.0, 0.1028], ["Ga", 0.1667, 0.3333, 0.1028], ["Ga", 0.3333, 0.6667, 0.1028], ["Ga", 0.3333, 0.1667, 0.1028], ["Ga", 0.5, 0.5, 0.1028], ["Ga", 0.6667, 0.8333, 0.1028], ["Ga", 0.5, 0.0, 0.1028], ["Ga", 0.6667, 0.3333, 0.1028], ["Ga", 0.8333, 0.6667, 0.1028], ["Ga", 0.8333, 0.1667, 0.1028], ["N", 0.1667, 0.6667, 0.1155], ["N", 0.3333, 1.0, 0.1155], ["N", 0.1667, 0.1667, 0.1155], ["N", 0.3333, 0.5, 0.1155], ["N", 0.5, 0.8333, 0.1155], ["N", 0.5, 0.3333, 0.1155], ["N", 0.6667, 0.6667, 0.1155], ["N", 0.8333, 1.0, 0.1155], ["N", 0.6667, 0.1667, 0.1155], ["N", 0.8333, 0.5, 0.1155], ["N", 0.0, 0.8333, 0.1155], ["N", 1.0, 0.3333, 0.1155], ["Ga", 0.1667, 0.6667, 0.1543], ["Ga", 0.3333, 1.0, 0.1543], ["Ga", 0.1667, 0.1667, 0.1543], ["Ga", 0.3333, 0.5, 0.1543], ["Ga", 0.5, 0.8333, 0.1543], ["Ga", 0.5, 0.3333, 0.1543], ["Ga", 0.6667, 0.6667, 0.1543], ["Ga", 0.8333, 1.0, 0.1543], ["Ga", 0.6667, 0.1667, 0.1543], ["Ga", 0.8333, 0.5, 0.1543], ["Ga", 0.0, 0.8333, 0.1543], ["Ga", 1.0, 0.3333, 0.1543], ["N", 0.0, 0.5, 0.1669], ["N", 0.1667, 0.8333, 0.1669], ["N", 0.0, 0.0, 0.1669], ["N", 0.1667, 0.3333, 0.1669], ["N", 0.3333, 0.6667, 0.1669], ["N", 0.3333, 0.1667, 0.1669], ["N", 0.5, 0.5, 0.1669], ["N", 0.6667, 0.8333, 0.1669], ["N", 0.5, 0.0, 0.1669], ["N", 0.6667, 0.3333, 0.1669], ["N", 0.8333, 0.6667, 0.1669], ["N", 0.8333, 0.1667, 0.1669], ["Ga", 0.0, 0.5, 0.2057], ["Ga", 0.1667, 0.8333, 0.2057], ["Ga", 0.0, 0.0, 0.2057], ["Ga", 0.1667, 0.3333, 0.2057], ["Ga", 0.3333, 0.6667, 0.2057], ["Ga", 0.3333, 0.1667, 0.2057], ["Ga", 0.5, 0.5, 0.2057], ["Ga", 0.6667, 0.8333, 0.2057], ["Ga", 0.5, 0.0, 0.2057], ["Ga", 0.6667, 0.3333, 0.2057], ["Ga", 0.8333, 0.6667, 0.2057], ["Ga", 0.8333, 0.1667, 0.2057], ["N", 0.1667, 0.6667, 0.2183], ["N", 0.3333, 1.0, 0.2183], ["N", 0.1667, 0.1667, 0.2183], ["N", 0.3333, 0.5, 0.2183], ["N", 0.5, 0.8333, 0.2183], ["N", 0.5, 0.3333, 0.2183], ["N", 0.6667, 0.6667, 0.2183], ["N", 0.8333, 1.0, 0.2183], ["N", 0.6667, 0.1667, 0.2183], ["N", 0.8333, 0.5, 0.2183], ["N", 0.0, 0.8333, 0.2183], ["N", 1.0, 0.3333, 0.2183], ["H", 0.3333, 1.0, 0.2385], ["H", 0.1667, 0.1667, 0.2385], ["H", 0.3333, 0.5, 0.2385], ["H", 0.5, 0.8333, 0.2385], ["H", 0.6667, 0.6667, 0.2385], ["H", 0.6667, 0.1667, 0.2385], ["H", 0.8333, 0.5, 0.2385], ["H", 0.0, 0.8333, 0.2385], ["H", 1.0, 0.3333, 0.2385], ["O", 0.4787, 0.7298, 0.7032], ["O", 0.7131, 0.1858, 0.6882], ["O", 0.6473, 0.3596, 0.9632], ["Ca", 0.855, 0.5572, 0.6167], ["O", 0.6194, 0.8328, 0.8527], ["O", 0.0229, 0.6774, 0.8246], ["Ca", 0.3084, 0.1971, 0.7643], ["Ca", 0.1289, 0.5776, 0.8531], ["O", 0.6452, 0.7986, 0.5931], ["Ca", 0.3163, 0.0968, 0.6833], ["Ca", 0.2806, 0.2999, 0.8297], ["O", 0.0317, 0.2838, 0.6987], ["Ca", 0.0114, 0.1444, 0.8758], ["O", 0.7744, 0.2379, 0.7426], ["Si", 0.4234, 0.6762, 0.6724], ["O", 0.777, 0.0955, 0.5909], ["Ca", 0.5719, 0.2479, 0.7206], ["O", 0.6102, 0.5572, 0.9058], ["O", 0.8445, 0.9634, 0.6992], ["O", 0.5397, 0.0435, 0.9629], ["Ca", 0.8385, 0.6188, 0.7228], ["O", 0.2035, 0.4629, 0.8286], ["O", 0.9155, 0.1094, 0.7581], ["Ca", 0.6491, 0.5267, 0.6692], ["O", 0.2714, 0.0933, 0.6372], ["O", 0.0317, 0.3126, 0.6389], ["O", 0.8281, 0.9772, 0.899], ["Si", 0.3149, 0.7615, 0.8917], ["O", 0.3322, 0.2396, 0.9675], ["Ca", 0.082, 0.7535, 0.6771], ["O", 0.2293, 0.8556, 0.9645], ["Ca", 0.2653, 0.694, 0.72], ["Si", 0.7674, 0.1114, 0.7606], ["O", 0.0025, 0.4861, 0.5929], ["O", 0.2997, 0.217, 0.7193], ["Ca", 0.1292, 0.1754, 0.626], ["Ca", 0.08, 0.9143, 0.8247], ["Ca", 0.5015, 0.601, 0.6176], ["O", 0.4591, 0.8883, 0.9042], ["O", 0.4266, 0.0103, 0.5914], ["Si", 0.8722, 0.5707, 0.838], ["Ca", 0.7513, 0.261, 0.8375], ["O", 0.3259, 0.6263, 0.8808], ["Ca", 0.1594, 0.4929, 0.9346], ["Ca", 0.8182, 0.9779, 0.9435], ["O", 0.4141, 0.3978, 0.5908], ["O", 0.1723, 0.0963, 0.8527], ["O", 0.8117, 0.4028, 0.6545], ["Ca", 0.7244, 0.7574, 0.8805], ["O", 0.6301, 0.9623, 0.7524], ["Ca", 0.1744, 0.9066, 0.6108], ["O", 0.5103, 0.7923, 0.65], ["Ca", 0.0159, 0.3896, 0.736], ["O", 0.5422, 0.2713, 0.6682], ["Ca", 0.8455, 0.2843, 0.6129], ["Ca", 0.9593, 0.9153, 0.7679], ["O", 0.5181, 0.2182, 0.7649], ["Ca", 0.7447, 0.3567, 0.7766], ["Ca", 0.3978, 0.9763, 0.7601], ["Ca", 0.063, 0.1327, 0.7186], ["Ca", 0.4407, 0.6289, 0.8396], ["O", 0.6457, 0.1432, 0.6381], ["Ca", 0.4874, 0.2181, 0.6168], ["O", 0.8677, 0.1498, 0.8442], ["Ca", 0.0752, 0.6842, 0.7794], ["O", 0.6202, 0.4712, 0.7148], ["Ca", 0.6522, 0.0073, 0.879], ["O", 0.9246, 0.7285, 0.588], ["Ca", 0.4184, 0.8263, 0.9476], ["Ca", 0.0439, 0.7214, 0.9428], ["Ca", 0.633, 0.5819, 0.9488], ["Ca", 0.8022, 0.3157, 0.9459], ["Ca", 0.456, 0.1714, 0.9444], ["O", 0.0111, 0.4493, 0.7788], ["O", 0.8655, 0.6771, 0.7654], ["O", 0.0276, 0.5867, 0.7114], ["Ca", 0.0028, 0.2657, 0.8026], ["O", 0.6335, 0.7946, 0.9618], ["Si", 0.9205, 0.9001, 0.6805], ["O", 0.4598, 0.4436, 0.8543], ["O", 0.8628, 0.1793, 0.9629], ["Ca", 0.2575, 0.5143, 0.7833], ["O", 0.2562, 0.6342, 0.6723], ["Ca", 0.1743, 0.1668, 0.9357], ["O", 0.8571, 0.7312, 0.6823], ["O", 0.7003, 0.6174, 0.6298], ["Ca", 0.3488, 0.0686, 0.875], ["O", 0.358, 0.2048, 0.9083], ["O", 0.0807, 0.9587, 0.692], ["O", 0.5183, 0.654, 0.795], ["O", 0.8892, 0.4709, 0.8598], ["O", 0.6884, 0.3493, 0.5931], ["O", 0.7979, 0.6511, 0.851], ["O", 0.3454, 0.6697, 0.5947], ["O", 0.2034, 0.2801, 0.7887], ["Ca", 0.0311, 0.4467, 0.6747], ["Ca", 0.7359, 0.9548, 0.8183], ["Ca", 0.8799, 0.1382, 0.6683], ["O", 0.1984, 0.6959, 0.9158], ["Ca", 0.3949, 0.446, 0.7109], ["O", 0.0128, 0.0047, 0.9616], ["O", 0.9944, 0.5019, 0.9607], ["O", 0.2588, 0.8203, 0.8678], ["O", 0.1403, 0.3122, 0.9096], ["O", 0.5888, 0.1848, 0.8678], ["Ca", 0.1729, 0.5779, 0.6225], ["Ca", 0.4982, 0.7261, 0.7552], ["Ca", 0.6279, 0.4203, 0.8733], ["O", 0.758, 0.4599, 0.8164], ["Si", 0.6763, 0.2506, 0.6627], ["O", 0.8465, 0.6787, 0.9624], ["O", 0.2818, 0.512, 0.7389], ["O", 0.3189, 0.6048, 0.9646], ["O", 0.8784, 0.881, 0.8071], ["O", 0.4377, 0.5369, 0.6667], ["Ca", 0.5633, 0.9335, 0.6136], ["O", 0.7534, 0.1493, 0.7921], ["O", 0.3022, 0.7459, 0.7651], ["Ca", 0.8364, 0.8364, 0.614], ["O", 0.0536, 0.0218, 0.5922], ["Ca", 0.3702, 0.4274, 0.8946], ["Ca", 0.6035, 0.9667, 0.7056], ["Ca", 0.719, 0.6489, 0.8018], ["O", 0.0823, 0.7119, 0.6358], ["O", 0.9335, 0.9723, 0.6512], ["O", 0.4062, 0.9817, 0.7139], ["O", 0.1741, 0.9549, 0.7793]]}, "definitions": "The barrier for holes is the channel's valence edge less the insulator's, and that for electrons is the insulator's conduction edge less the channel's. By our own rule, the glass's valence edge passes over one filled level for every 20 anions, which in oxides usually puts it 0.2 to 0.7 eV under the highest, and with nitrogen can put it further. Its conduction edge passes over up to as many empty levels that are spread over fewer than ten atoms.", "run_times": ["r²SCAN and HSE06 on the channel's crystal (4 atoms): 11 s on 16 vCPUs (Intel Xeon).", "melt, quench and vibrations of the glass with PET-MAD, 6 runs (111 atoms): 1,901 to 1,991 s each on 4 vCPUs (AMD EPYC).", "r²SCAN relaxation of the glass in the DFT code, 6 runs (111 atoms): 88 to 778 s each on 16 vCPUs (AMD EPYC, Intel Xeon).", "levels of the glass in the DFT code, once with HSE06 and twice with dielectric-dependent PBE0, 6 runs (111 atoms): 280 to 540 s each on 16 vCPUs (AMD EPYC, Intel Xeon).", "melt and quench of the insulator on the channel with PET-MAD, 10 runs (295 atoms): 713 to 2,824 s each on 16 vCPUs (AMD EPYC, Intel Xeon).", "r²SCAN relaxation of the stack in the DFT code, 10 runs (385 atoms): 631 to 1,367 s each on 16 vCPUs (AMD EPYC, Intel Xeon)."]}